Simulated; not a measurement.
{"formula": "AuNb2Te4", "space_group": "P3m1", "property": "electric field gradients and quadrupole couplings", "method": {"name": "r²SCAN+rVV10", "program": "dft", "known_error": "These runs use's own PAW data, which differ from the ground state's."}, "notes": ["The gradients are for atoms at rest. Vzz is the tensor's principal value of largest size. A coupling is the size of eQVzz/h, for the isotope's tabulated quadrupole moment Q (Stone, IAEA, INDC(NDS)-0833, 2021). A site's number counts its element's sites in the structure's order.", "Spin–orbit coupling is left out, which can move the gradients at and beside Au and Te. In our tests it moved some heavy elements' by next to nothing, and Bi's in Bi₂Se₃ by over half."], "caution": "The crystal's structure or ground state is in some doubt; see the notes after the results.", "structure": {"cell": {"a": 3.766, "c": 14.771}, "sites": [["Au", "1a", 0, 0, 0], ["Nb", "1a", 0, 0, 0.24], ["Nb", "1b", "1/3", "2/3", 0.7072], ["Te", "1a", 0, 0, 0.5868], ["Te", "1a", 0, 0, 0.8248], ["Te", "1b", "1/3", "2/3", 0.1214], ["Te", "1b", "1/3", "2/3", 0.3608]], "relaxed_in": "r²SCAN+rVV10", "starting_structure": "a guess, made by putting other elements into a structure that a learned potential had relaxed, and scaling its cell"}, "values": {"sites": {"Au": {"Vzz_1e21_V_per_m2": -17.4, "asymmetry": 0.0, "Vzz_axis": "along c (towards a neighbouring Te)", "isotope": "197Au", "quadrupole_coupling_size_MHz": 230, "highest_NQR_line_MHz": 115}, "Nb1": {"Vzz_1e21_V_per_m2": -2.16, "asymmetry": 0.0, "isotope": "93Nb", "quadrupole_coupling_size_MHz": 16.7, "highest_NQR_line_MHz": 2.79}, "Nb2": {"Vzz_1e21_V_per_m2": -6.88, "asymmetry": 0.0, "isotope": "93Nb", "quadrupole_coupling_size_MHz": 53.2, "highest_NQR_line_MHz": 8.87}, "Te1": {"Vzz_1e21_V_per_m2": -7.63, "asymmetry": 0.0}, "Te2": {"Vzz_1e21_V_per_m2": 16.3, "asymmetry": 0.0}, "Te3": {"Vzz_1e21_V_per_m2": 2.17, "asymmetry": 0.0}, "Te4": {"Vzz_1e21_V_per_m2": -11.5, "asymmetry": 0.0}}}, "ground_state": {"method": "r²SCAN+rVV10", "program": "dft", "energy_above_hull_meV_per_atom": 105, "magnetic_order": "none", "kind_of_order_is_decided_in_this_method": false}, "notes_on_the_results": {"notes": ["By Löwdin's projections in the DFT code, Au's d orbitals hold 9.77 electrons, and dxy + dx²−y² − (dxz + dyz)/2 − dz² is +0.08, with z along the axis of Vzz. These counts move charge from anions to cations, so they compare only between sites with like neighbours, and to about 0.03 electron. A positive imbalance makes Vzz more positive, but uneven p orbitals, which aren't counted, often outweigh it.", "The gradient at Au is less sure than the known error says. Those of linear gold(I) were 11 to 38% too small, and those of square-planar gold(III) up to 1.9 mm/s off, most of all where the measured one is near zero.", "At Nb1, Nb2, Te1, Te2, Te3 and Te4, a coarser mesh of k-points may change the gradient by up to a quarter, or by 0.04 × 10²¹ V/m² where it is small.", "The remaining notes are on the crystal's structure and ground state.", "The magnetic order is undecided, since the lowest states are too close to rank with confidence."]}, "run_times": {"this_property": ["r²SCAN+rVV10 single point with electric field gradients (7 atoms, 2,904 k-points): 3.6 min on 4 vCPUs (Intel Xeon).", "r²SCAN+rVV10 single point with electric field gradients on a coarser k-mesh as a check (7 atoms, 1,445 k-points): 89 s on 4 vCPUs (Intel Xeon).", "r²SCAN+rVV10 single point (7 atoms, 676 k-points): 40 s on 4 vCPUs (AMD EPYC).", "Together these used 23 vCPU-minutes."]}}